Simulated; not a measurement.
{"formula": "Ba9Pb3N2", "space_group": "P-3m1", "property": "orbital make-up of the electronic states", "method": {"name": "r²SCAN, with Löwdin's projections of the states", "program": "our DFT code", "known_error": "In our tests on 61 crystals, our DFT code and VASP agreed within 0.05 eV on a centre and 1 point on a share nine times in ten, but another choice of orbitals often changes a share by 10 to 60% of itself, and typically moves a centre by 0.1 eV, or by 0.3 for an early metal's d and 0.7 for a metal's p."}, "notes": ["Our DFT code projects the states on free atoms' orbitals, made orthogonal by Löwdin's method, and our own script averages over energy, so counts and shares are approximate.", "A shell's centre is the mean energy of the middle 80% of its filled states, over all its element's atoms, and its marks are the means around their 10% and 90% points. Its count includes its share of the bonds, so a formally empty shell has one too.", "What a shell has below the lowest energy that is counted, as in the 2s bands of N, O and F, is left out, so its count can be short.", "Energies are from the Fermi level, and states are counted down to −12 eV, or −17 for Ba 5p and Pb 6s. A shell may have gaps between its marks, so its centre is a mean and needn't be a level. Weight in a distant band can pull a mark far out, and the centre too.", "Densities of states are of both spins, and are converged to about 5%, except beside narrow peaks and in dips. Those at the Fermi level are averaged over about 0.1 eV, so beside a steep edge they take in its tail.", "The rest of the states lies in shells that aren't named, such as most elements' outer s, or in no orbital, as between the atoms. Most metals' empty p shells aren't projected on, so their neighbours' counts and shares take in part of that weight.", "The empty d shell of Ba is projected on for the shares, and not for the counts.", "The d shell of Ba is wide enough to take in part of the neighbours' states, so its weight at the Fermi level can be too high.", "These states are calculated without spin–orbit coupling, which would split Ba 5p and Pb 6p."], "structure": {"cell": {"a": 7.877, "c": 9.708}, "sites": [["Ba", "3e", 0.5, 0, 0], ["Ba", "6i", 0.1754, 0.8246, 0.3218], ["Pb", "1a", 0, 0, 0], ["Pb", "2d", "1/3", "2/3", 0.6652], ["N", "2d", "1/3", "2/3", 0.1824]], "relaxed_in": "r²SCAN", "starting_structure": "a calculated one from the Alexandria database"}, "values": {"filled_shells": {"Ba 5p": {"electrons_per_atom": 6.0, "centre_eV": -14.13, "lower_mark_eV": -14.8, "upper_mark_eV": -13.5}, "Pb 6s": {"electrons_per_atom": 1.8, "centre_eV": -7.64, "lower_mark_eV": -7.8, "upper_mark_eV": -7.6}, "Pb 6p": {"electrons_per_atom": 4.2, "centre_eV": -0.86, "lower_mark_eV": -1.5, "upper_mark_eV": -0.4}, "N 2p": {"electrons_per_atom": 4.7, "centre_eV": -2.29, "lower_mark_eV": -2.8, "upper_mark_eV": -1.8}}, "states_at_the_fermi_level_per_eV_per_atom": 0.22, "mean_states_per_eV_per_atom_in_ranges_from_the_fermi_level": {"−1.5 to 0 eV": 0.78, "−0.3 to 0 eV": 0.16, "0 to 0.3 eV": 0.47, "0 to 1.5 eV": 0.63}, "shares_at_the_fermi_level_percent": {"Ba 5d": 51, "Pb 6p": 12, "N 2p": 8, "the rest": 29}, "states_at_the_fermi_level_per_eV_per_atom_of_its_element": {"Ba 5d": 0.17, "Pb 6s": 0.002, "Pb 6p": 0.13, "N 2p": 0.13}}, "ground_state": {"method": "r²SCAN", "program": "our DFT code", "energy_above_hull_meV_per_atom": 0, "magnetic_order": "none"}, "notes_on_the_results": {"notes": ["Within 1.5 eV of the Fermi level the density of states, per eV and atom and averaged over about 0.1 eV, is highest (1.34) at −0.50 eV. It stays above half of that from −1.18 to −0.38 eV. Within 1.5 eV of the Fermi level it is lowest (0.072) at +0.35 eV.", "The remaining notes are on the crystal's structure and ground state.", "Spin–orbit coupling takes the ground state's density of states at the Fermi level from 0.22 to 0.27 per eV per atom."]}, "run_times": {"this_property": ["Our DFT code, r²SCAN single point with density of states, 2 runs (14 atoms, 100 k-points, 700-point k-mesh for the density of states): 40 to 48 s each on 16 vCPUs (Intel Xeon).", "Of these, the runs added for the analysis of the shells (methods run: r²SCAN) used 11 vCPU-minutes.", "Of these, the runs added for the analysis of the Fermi level (methods run: r²SCAN) used 13 vCPU-minutes.", "A calculation may also rest on runs that weren't added for it."]}}